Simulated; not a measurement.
{"formula": "V6MnFe", "space_group": "P4/mmm", "property": "magnetic moments under pressure", "method": {"name": "r²SCAN, from cells of slightly less and more volume with the shape and atoms relaxed, at 0 K", "program": "dft", "known_error": "In our tests of r²SCAN on three strongly magnetic metals, the net moment's fall with pressure was within 12% of the measured one in two of them, but three times too small in YFe₂, and in 29 crystals whose d ln m/d ln V was 1 or more, another meta-GGA found no magnetic order in half, and typically differed by a factor of two in the rest."}, "notes": ["r²SCAN can give V, Cr or Mn moments that are too large, or that the real metal lacks, and may then make it far too soft. In one test, on ten metals in which a third or more of the atoms were of those elements and had at least 1 μB, three bulk moduli were 24 to 43% below the measured ones, and the rest within 18%.", "The remaining notes are on the crystal's structure and ground state.", "r²SCAN puts the magnetic metals Cr, Fe and Co too low in energy beside many of their compounds, so one that has been made can seem unstable, most of all where that element is among its competing phases.", "r²SCAN can give a metal moments that are too large, or that the real one lacks, and can choose the wrong order."], "structure": {"cell": {"a": 4.157, "c": 5.88}, "sites": [["V", "1a", 0, 0, 0], ["V", "1d", 0.5, 0.5, 0.5], ["V", "4i", 0, 0.5, 0.2506], ["Mn", "1b", 0, 0, 0.5], ["Fe", "1c", 0.5, 0.5, 0]], "relaxed_in": "r²SCAN", "starting_structure": "a calculated one from the Open Quantum Materials Database"}, "values": {"log_moment_slope_with_log_volume": 4.99, "hydrostatic_bulk_modulus_GPa": 130}, "ground_state": {"method": "r²SCAN", "program": "dft", "energy_above_hull_meV_per_atom": 32, "magnetic_order": "ferrimagnetic"}, "notes_on_the_results": {"notes": ["With 2% less and more volume (steps of 0.02 in ln V), and the shape and atoms relaxed, in the same magnetic order, the pressure changes by +2.78 and −2.42 GPa, which is a bulk modulus of 130 GPa. Each 1% of volume changes a by 0.34% and c by 0.33%.", "The integral of the spin density's size, which is 1.27 μB per atom, changes by −10.07% when squeezed and by +9.89% when stretched, so d ln m/d ln V is 4.99. The net moment changes by +0.001 and −0.012 μB per formula unit."]}, "run_times": {"this_property": ["r²SCAN relaxation in a fixed cell, 5 runs (8 atoms, 864 k-points, spin-polarised): from 13 s to 20 s (both of those: 1 step) on 16 vCPUs (AMD EPYC), summing to 89 s."]}}